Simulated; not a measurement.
{"material": "amorphous Si₃N₄", "defect": "Ge in place of Si", "method": "These results are calculated by density functional theory, in the hybrid HSE06 unless a key names another functional. The film is modelled by 6 periodic cells, with no surface, which were chosen from 32 for a low energy, a wide gap and few dangling bonds. First learned NEP potentials quenched them from the melt at about 20 K/ps and a chosen density, with springs against gas molecules, and the learned PET-MAD-S 1.6 annealed those. r²SCAN then aged each by keeping whichever of over 100 local disturbances lowered it, and r²SCAN+rVV10 relaxed it to zero stress. Plain r²SCAN then relaxed its atoms once more. Each site is a random Si atom of a cell. The film only relaxes about the defect, and isn't melted or annealed with it, so an impurity that was there during growth may be bonded otherwise. Our plane-wave PAW DFT code relaxed each charge at fixed volume and spin, first in r²SCAN (500 eV) from distorted starts and from the neighbouring charges' structures, and then in HSE06 (450 eV) from the best of those, at Γ. Spin–orbit coupling and zero-point motion are left out. Charged cells have Kumagai and Oba's correction, and vertical levels that of Gake et al., both in our own code, with the film's dielectric constants from perturbation theory in r²SCAN, at Γ in one to three of its cells.", "known_error": "In our tests, mostly on vacancies, H and main-group guests in oxides and nitrides, a site's thermodynamic level in HSE06 moved by 0.05 eV in VASP at the same structures (root mean square), by 0.2 in a cell four times as large, and by 0.2 with 60% more starts, which moved a mean of six sites by 0.1. Most hardly moved, and a few by 1 eV or more. Those starts moved HSE06's vertical levels by 0.4 eV, and formation energies in both HSE06 and r²SCAN by 0.2, apart from two sites in Si₃N₄. Where we compared them, HSE06's gaps of such cells lay from about 1.5 eV under measured ones (SiO₂ and AlN) to about 1 over (Nb₂O₅), so whether a level near an edge is in a real film's gap isn't settled.", "check_against_measurements": "We found no measured level of an identified defect in an amorphous nitride. In HSE06, eleven vertical levels in amorphous oxides were 0.9 eV from measured absorption, photoemission and detrapping energies (root mean square), which misses our bar of 0.6, though an absorption also has the attraction that these leave out. The error in a change was 1.2 eV, against 2.1 for predicting none. HSE06's thermodynamic levels in two silicate glasses failed against redox potentials in melts: under 80% of pairs were in order, and changes were worse than predicting none. A melt compensates each charge and these cells don't, and the errors follow the defect's charge, by about 1 eV for each unit.", "definitions": "A level is the Fermi level at which two relaxed charges are equal in energy, whatever barrier lies between them. A vertical level keeps the atoms of its first charge, and has no attraction between electron and hole. Each method's edges are its own highest filled and lowest empty levels of the same cell with nothing added. They can be tail states, and they and the film's own traps can lie on the miscoordinated atoms that a fast quench leaves. U is the level at which a charge gains an electron less that at which it loses one. It is given only at sites where every carrier is on or beside the defect, and the spin on the Ge changes in both steps with no bond between anions made or broken, so its mean needn't be the difference of the mean levels. A carrier counts as spread if under about half of it lies in a sphere of 15 atoms' volume. So small a cell can't hold a shallow, hydrogen-like state. A state with no unpaired electron is spin-restricted. Each method has its own state of each charge, which is the lowest that it found, except that one with a spread carrier has to be 0.7 eV lower to count, and one with a carrier trapped elsewhere 0.5 eV. Charges that weren't tried can be lower, as the film itself can trap further carriers. A bond is any contact within 0.45 Å of the covalent radii's sum that no third atom bridges at over 80°. Formation energies have the Fermi level at the method's own valence edge, and exchange atoms with Ge and Si. They leave out what the glass itself gained, where undoing the defect shows a gain. If the Ge held all the change, its formal valence would be the charge plus 4. An atom's spin or share is that in its Voronoi cell.", "charges_tried": ["+1", "0", "−1", "−2"], "site": "1 of 6", "place_angstrom": [6.26, 8.34, 7.6], "bonds_of_the_Si_that_was_there_in_r2scan": "N at 1.65, N at 1.74, N at 1.75, N at 1.77 Å", "the_host_cells_atoms_by_number_of_bonds_in_r2scan": {"N": {"2": 2, "3": 59, "4": 3}, "Si": {"4": 47, "5": 1}}, "structure_before_relaxing_made_from_the_r2scan_host": {"lattice_angstrom": [[10.575, -0.064, 0.261], [-0.064, 10.598, 0.263], [0.263, 0.264, 11.013]], "positions_angstrom": {"N1": [5.86, 10.84, 11.1], "N2": [1.04, 10.21, 10.11], "N3": [1.37, 6.85, 0.72], "N4": [6.43, 2.37, 1.78], "N5": [6.8, 9.66, 8.43], "N6": [8.39, 6.2, 10.45], "N7": [9.11, 1.7, 3.11], "N8": [3.41, 5.21, 10.64], "N9": [2.42, 2.71, 6.55], "N10": [6.67, 8.37, 11.04], "N11": [2.14, 8.82, 8.37], "N12": [4.31, 4.57, 7.54], "N13": [10.57, 7.93, 3.21], "N14": [2.46, 6.14, 8.75], "N15": [5.8, 4.85, 0.33], "N16": [7.61, 4.13, 3.67], "N17": [10.26, 10.36, 1.89], "N18": [6.0, 1.8, 7.98], "N19": [4.03, 0.7, 6.29], "N20": [7.78, 2.88, 6.27], "N21": [1.61, 2.52, 3.01], "N22": [7.38, 2.46, 10.07], "N23": [0.66, 5.0, 5.82], "N24": [8.38, 9.47, 3.97], "N25": [6.26, 0.21, 5.34], "N26": [8.85, 6.24, 7.53], "N27": [10.48, 2.3, 5.57], "N28": [8.78, 1.52, 8.12], "N29": [8.35, 6.68, 4.36], "N30": [3.2, 0.76, 8.81], "N31": [2.04, 1.33, 0.42], "N32": [7.31, 10.53, 1.84], "N33": [10.16, 8.44, 5.83], "N34": [1.06, 0.19, 6.83], "N35": [1.49, 5.61, 3.24], "N36": [4.04, 6.52, 1.69], "N37": [0.43, 5.0, 10.42], "N38": [5.37, 7.15, 4.33], "N39": [10.44, 2.09, 10.45], "N40": [3.53, 3.65, 1.97], "N41": [6.86, 6.54, 2.11], "N42": [10.54, 3.8, 8.13], "N43": [7.3, 8.27, 6.18], "N44": [0.49, 6.99, 7.58], "N45": [6.46, 5.39, 5.93], "N46": [9.54, 5.72, 2.01], "N47": [3.12, 4.54, 4.73], "N48": [3.68, 8.89, 10.78], "N49": [2.29, 3.32, 9.22], "N50": [8.63, 10.54, 10.34], "N51": [7.07, 4.43, 8.45], "N52": [9.64, 9.11, 8.41], "N53": [4.94, 8.86, 2.1], "N54": [4.69, 2.59, 10.42], "N55": [8.99, 0.14, 5.95], "N56": [4.15, 0.78, 2.23], "N57": [5.3, 2.98, 5.49], "N58": [2.66, 7.0, 5.89], "N59": [3.76, 9.32, 4.57], "N60": [6.28, 6.78, 8.38], "N61": [2.3, 9.06, 2.24], "N62": [4.75, 8.52, 6.75], "N63": [8.3, 3.71, 0.99], "N64": [0.56, 10.64, 4.13], "Si65": [5.8, 1.62, 9.67], "Si66": [0.72, 9.53, 2.73], "Si67": [7.63, 9.87, 5.49], "Si68": [2.42, 4.09, 3.21], "Si69": [3.72, 9.75, 2.94], "Si70": [4.95, 8.96, 0.35], "Si71": [2.12, 7.3, 7.59], "Si72": [2.7, 9.78, 9.67], "Si73": [0.77, 0.85, 11.01], "Si74": [4.17, 4.9, 0.93], "Si75": [7.39, 2.81, 8.03], "Si76": [10.58, 10.13, 5.98], "Si77": [6.89, 6.89, 5.23], "Si78": [8.92, 1.62, 9.87], "Si79": [9.34, 8.07, 4.35], "Si80": [0.84, 3.38, 6.35], "Si81": [9.26, 5.02, 0.46], "Si82": [5.87, 5.29, 7.54], "Si83": [10.4, 5.42, 7.49], "Si84": [5.35, 7.23, 2.63], "Si85": [7.79, 5.95, 8.82], "Si86": [7.97, 2.89, 2.5], "Si87": [0.63, 3.56, 9.45], "Si88": [6.81, 3.87, 5.22], "Si89": [1.91, 5.74, 4.95], "Si90": [9.7, 7.76, 7.34], "Si91": [5.56, 1.5, 6.33], "Si92": [8.32, 10.19, 8.65], "Si93": [6.71, 3.36, 0.37], "Si94": [8.81, 0.06, 2.5], "Si95": [3.34, 4.7, 8.97], "Si96": [7.46, 9.94, 11.36], "Si97": [8.1, 5.7, 3.0], "Si98": [3.16, 2.06, 9.98], "Si99": [0.45, 6.52, 2.19], "Si100": [6.74, 6.39, 0.4], "Si101": [1.89, 6.0, 10.43], "Si102": [9.05, 1.78, 6.37], "Si103": [2.88, 2.01, 1.82], "Si104": [3.81, 3.69, 6.05], "Si105": [0.2, 1.76, 3.68], "Si106": [4.66, 10.0, 5.84], "Si107": [2.61, 1.06, 7.12], "Si108": [0.65, 9.73, 8.48], "Si109": [2.79, 7.73, 1.17], "Si110": [4.08, 7.78, 5.33], "Si111": [5.81, 0.81, 1.54], "Ge112": [6.26, 8.34, 7.6]}}, "gap_in_hse06_ev": 4.44, "gap_in_r2scan_ev": 3.48, "levels": [{"charges": "+1/0", "above_valence_edge_in_hse06_ev": 0.2, "below_conduction_edge_in_hse06_ev": 4.23, "above_valence_edge_in_r2scan_ev": -0.36, "notes_on_hse06": ["Here the spin changes on the atoms beside the Ge, and hardly on the Ge itself."]}, {"charges": "0/−1", "above_valence_edge_in_hse06_ev": 3.23, "below_conduction_edge_in_hse06_ev": 1.2, "above_valence_edge_in_r2scan_ev": 2.37, "notes_on_hse06": ["Here a carrier lies mainly on the film's atoms beyond the defect's first neighbours at charge −1, in a trap that the film has anyway or that the defect made."]}, {"charges": "−1/−2", "above_valence_edge_in_hse06_ev": 2.98, "below_conduction_edge_in_hse06_ev": 1.45, "above_valence_edge_in_r2scan_ev": 2.4, "notes_on_hse06": ["Here a carrier lies mainly on the film's atoms beyond the defect's first neighbours at charge −1, in a trap that the film has anyway or that the defect made."]}, {"charges": "0/−2", "above_valence_edge_in_hse06_ev": 3.11, "below_conduction_edge_in_hse06_ev": 1.33, "above_valence_edge_in_r2scan_ev": 2.39}], "vertical_levels": [{"from_charge": "+1", "to_charge": "0", "above_valence_edge_in_hse06_ev": 1.15, "below_conduction_edge_in_hse06_ev": 3.29}], "states_in_hse06": [{"charge": "+1", "unpaired_electrons": 1, "carriers": "on or beside the defect", "lowest_of_the_charges_tried_at_fermi_levels": "below 0.20 eV", "formation_energy_in_r2scan_ev": 3.2, "correction_included_in_hse06_ev": 0.29, "bonds_of_the_added_Ge": "N at 1.80, N at 1.81, N at 1.82, N at 1.85 Å", "atoms_with_most_spin": [{"atom": "N5", "spin": 0.8, "from_the_added_atom_angstrom": 1.8, "bonds": "Si at 1.74, Ge at 1.82 Å"}], "other_minima": [{"uncorrected_energy_over_this_in_hse06_ev": -0.12, "unpaired_electrons": 1, "carriers": "some trapped elsewhere in the film"}, {"uncorrected_energy_over_this_in_hse06_ev": 0.59, "unpaired_electrons": 1}], "unpaired_electrons_tried_in_either_method": [1], "starts": {"HSE06": 4, "r²SCAN": 14}, "largest_force_ev_per_angstrom": 0.022, "relaxed_positions_of_atoms_that_moved_over_0.15_angstrom": {"N55": [8.93, 0.1, 6.13], "Si92": [8.46, 10.32, 8.49]}}, {"charge": "0", "unpaired_electrons": 0, "lowest_of_the_charges_tried_at_fermi_levels": "above 0.20 eV and below 3.11 eV", "formation_energy_in_r2scan_ev": 2.84, "bonds_of_the_added_Ge": "N at 1.74, N at 1.83, N at 1.83, N at 1.88 Å", "unpaired_electrons_tried_in_either_method": [0], "starts": {"HSE06": 1, "r²SCAN": 8}, "largest_force_ev_per_angstrom": 0.036}, {"charge": "−1", "unpaired_electrons": 1, "carriers": "some trapped elsewhere in the film", "formation_energy_in_r2scan_ev": 5.22, "correction_included_in_hse06_ev": 0.12, "bonds_of_the_added_Ge": "N at 1.73, N at 1.83, N at 1.83, N at 1.88 Å", "atoms_with_most_spin": [{"atom": "Si96", "spin": 0.64, "from_the_added_atom_angstrom": 4.5, "bonds": "N at 1.71, N at 1.78, N at 1.82 Å"}], "unpaired_electrons_tried_in_either_method": [1], "starts": {"HSE06": 2, "r²SCAN": 18}, "largest_force_ev_per_angstrom": 0.016, "relaxed_positions_of_atoms_that_moved_over_0.15_angstrom": {"N1": [5.65, 11.0, 11.1], "N54": [4.64, 2.79, 10.22], "Si70": [5.06, 9.08, 0.29], "Si96": [7.98, 9.51, 11.63]}}, {"charge": "−2", "unpaired_electrons": 0, "carriers": "on or beside the defect", "lowest_of_the_charges_tried_at_fermi_levels": "above 3.11 eV", "formation_energy_in_r2scan_ev": 7.62, "correction_included_in_hse06_ev": 0.4, "bonds_of_the_added_Ge": "N at 1.84, N at 1.86, N at 1.89, N at 2.02, Si at 2.58 Å", "other_minima": [{"uncorrected_energy_over_this_in_hse06_ev": -0.15, "unpaired_electrons": 0, "carriers": "some trapped elsewhere in the film"}], "unpaired_electrons_tried_in_either_method": [0, 2], "starts": {"HSE06": 2, "r²SCAN": 31}, "largest_force_ev_per_angstrom": 0.052, "relaxed_positions_of_atoms_that_moved_over_0.15_angstrom": {"N2": [0.8, 10.23, 10.13], "N5": [5.12, 9.43, 9.08], "N10": [6.82, 8.41, 10.96], "N28": [8.87, 1.91, 8.1], "N50": [8.46, 10.53, 10.27], "N52": [9.76, 8.96, 8.49], "Si70": [4.97, 8.97, -0.15], "Si72": [3.4, 9.6, 9.23], "Si92": [8.25, 9.46, 8.96], "Si108": [0.77, 9.75, 8.59], "Ge112": [6.13, 8.45, 7.89]}}]}